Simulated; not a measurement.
{"formula": "BaLa2F8", "space_group": "C2/m", "property": "electric field gradients and quadrupole couplings", "method": {"name": "r²SCAN", "program": "dft", "known_error": "In our tests on 74 crystals, 83 quadrupole couplings of various elements lay typically 10% from the measured ones, and within 25% four times in five, though small ones can be far off."}, "notes": ["The gradients are for atoms at rest. Vzz is the tensor's principal value of largest size. A coupling is the size of eQVzz/h, for the isotope's tabulated quadrupole moment Q (Stone, IAEA, INDC(NDS)-0833, 2021). A site's number counts its element's sites in the structure's order.", "The remaining notes are on the crystal's structure and ground state.", "The gap of a halide in r²SCAN is typically 25 to 35% too narrow, by our tests."], "caution": "Some of these results are doubtful; see the notes after them.", "values": {"sites": {"Ba": {"Vzz_1e21_V_per_m2": -13.8, "asymmetry": 0.57, "isotope": "137Ba", "quadrupole_coupling_size_MHz": 78.6, "highest_NQR_line_MHz": 41.4}, "La": {"Vzz_1e21_V_per_m2": 6.02, "asymmetry": 0.39, "Vzz_axis": "at 29° to its shortest bond (to F)", "isotope": "139La", "quadrupole_coupling_size_MHz": 30.0, "highest_NQR_line_MHz": 6.32}, "F1": {"Vzz_1e21_V_per_m2": -2.33, "asymmetry": 0.81}, "F2": {"Vzz_1e21_V_per_m2": 1.13, "asymmetry": 0.95}, "F3": {"Vzz_1e21_V_per_m2": -1.4, "asymmetry": 0.29}, "F4": {"Vzz_1e21_V_per_m2": 2.25, "asymmetry": 0.62}}}, "structure": {"cell": {"a": 14.483, "b": 4.06, "c": 6.105, "beta": 113.77}, "sites": [["Ba", "2a", 0, 0, 0], ["La", "4i", 0.327, 0, 0.3266], ["F", "4i", 0.1033, 0, 0.469], ["F", "4i", 0.1795, 0, 0.9505], ["F", "4i", 0.301, 0, 0.6916], ["F", "4i", 0.4722, 0, 0.2429]], "relaxed_in": "r²SCAN", "starting_structure": "a calculated one from the Alexandria database"}, "ground_state": {"method": "r²SCAN", "program": "dft", "energy_above_hull_meV_per_atom": 24, "magnetic_order": "none"}, "notes_on_the_results": {"notes": ["Where the asymmetry is near 1, Vzz's sign and axis say little."]}, "run_times": {"this_property": ["r²SCAN single point with electric field gradients (11 atoms, 243 k-points): 15 s on 4 vCPUs (AMD EPYC)."]}}